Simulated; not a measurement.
{"formula": "La4Sn", "space_group": "Imma", "property": "Mössbauer parameters", "of": {"nucleus": "119Sn"}, "method": {"name": "r²SCAN", "program": "dft", "known_error": "In our tests its isomer shifts missed 27 measured ones by 0.12 mm/s on average, and its splittings were typically a quarter off, and too large for tin(II)."}, "notes": ["The parameters are for atoms at rest. Velocities are for the γ ray of 23.87 keV. The splitting has the sign of eQVzz, for the excited level's tabulated quadrupole moment Q of −132 mb (Stone, IAEA, INDC(NDS)-0833, 2021).", "The isomer shift is against CaSnO₃ or SnO₂, from the density at the nucleus by a straight line that is fitted to the measured shifts of 27 sites. How well it ranks similar crystals hasn't been tested.", "Spin–orbit coupling is left out, which can move the gradients at and beside Sn. In our tests it moved some heavy elements' by next to nothing, and Bi's in Bi₂Se₃ by over half."], "values": {"sites": {"Sn": {"isomer_shift_mm_per_s": 1.76, "quadrupole_splitting_mm_per_s": 0.15, "Vzz_1e21_V_per_m2": -1.74, "asymmetry": 0.56, "Vzz_axis": "along b (towards a neighbouring La)"}}}, "structure": {"cell": {"a": 5.372, "b": 7.004, "c": 17.203}, "sites": [["La", "4a", 0, 0, 0], ["La", "4e", 0, 0.25, 0.4039], ["La", "8h", 0, 0.023, 0.7989], ["Sn", "4e", 0, 0.25, 0.6082]], "relaxed_in": "r²SCAN", "starting_structure": "a calculated one from the Alexandria database"}, "ground_state": {"method": "r²SCAN", "program": "dft", "energy_above_hull_meV_per_atom": 69, "magnetic_order": "none"}, "notes_on_the_results": {"notes": ["By Löwdin's projections, Sn's valence shell holds 1.35 s and 2.92 p electrons, of which the p orbital along the axis of Vzz holds 0.99 electrons, and the two across it 0.97 each on average. These counts move charge from anions to cations, so they compare only between sites with like neighbours, and to about 0.03 electron. In our tests an imbalance of under 0.2 electron followed the gradient poorly. In a few test crystals an s electron was worth about +3.6 mm/s of shift, and a p electron −0.4."]}, "run_times": {"this_property": ["r²SCAN single point with electric field gradients, 2 runs (10 atoms): 20 s (576 k-points) and 21 s (1,296 k-points) on 16 vCPUs.", "r²SCAN single point (10 atoms, 320 k-points): 47 s on 4 vCPUs (Intel Xeon).", "Together these used 14 vCPU-minutes."]}}